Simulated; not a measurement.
{"formula": "GeO2", "space_group": "I-4m2", "property": "Bader charges", "method": {"name": "r²SCAN, with Bader's analysis of the density", "program": "our DFT code", "known_error": "In our tests on over 100 crystals, our DFT code's and VASP's mean charges of an element differed by 0.01 e in the median, and by about 0.3 e at most, in perchlorates, where our DFT code's match a calculation with all the electrons."}, "notes": ["A Bader charge is not an oxidation state: in a salt it's usually smaller, and in an alloy it also counts how the atoms share the space.", "Our own script averages the atoms' charges, and gives any maximum of the density on a bond between two like atoms of a non-metal or metalloid to those atoms.", "The remaining notes are on the crystal's structure and ground state.", "The gap in r²SCAN is typically 20 to 30% too narrow, by our tests."], "structure": {"cell": {"a": 9.017, "c": 5.05}, "sites": [["Ge", "8g", 0.175, 0.175, 0], ["O", "8h", 0.1937, 0.6937, 0.25], ["O", "8i", 0.1967, 0, 0.1439]], "relaxed_in": "r²SCAN", "starting_structure": "a calculated one from the Alexandria database"}, "values": {"mean_charges_e": {"Ge": 2.55, "O": -1.27}, "mean_basin_volumes_Å3": {"Ge": 8.0, "O": 18.6}}, "ground_state": {"method": "r²SCAN", "program": "our DFT code", "energy_above_hull_meV_per_atom": 86, "magnetic_order": "none"}, "notes_on_the_results": {"notes": ["The basins leave out 12% of the cell, where the density is under 0.001 electrons per bohr³.", "The remaining notes are on the crystal's structure and ground state.", "The crystal's relaxation began in space group I-4 with 12 atoms in the primitive cell, and ended within 0.03 Å of the higher symmetry of space group I-4m2.", "The crystal lies 86 meV per atom above another structure of this formula, one from the Materials Project in space group P4_2/mnm."]}, "run_times": {"this_property": ["Our DFT code, r²SCAN single point with Bader charges (12 atoms, 180 k-points): 19 s on 4 vCPUs (AMD EPYC)."]}}